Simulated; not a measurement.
{"fragment": "C2H5", "formula": "C2H5", "face": "C54-TiSi₂(111)", "about": "Part of a network of reactions for the thermal atomic layer deposition of TiSi2 on itself. The slab was cut from the crystal at rev-vdW-DF2's lattice (a = 4.805, b = 8.267, c = 8.541 Å), and is 6.9 Å thick, with its lowest 42% of atoms held and Si outermost. In rev-vdW-DF2 it had the lowest surface energy of 26 endings of 9 low-index faces that aren't polar, each in its smallest cell, at chemical potentials midway between those of the film's equilibria with its two neighbouring solids. In rev-vdW-DF2's tests of this slab with Cl, CO and an adatom, a finer k-mesh than the energies' moved an energy of adsorption by up to 0.01 eV (1.1%), a wider cell (where the site was the same) by 0.006 eV (0.5%), and more held layers by 0.04 eV (3.5%), where the percentages are of those energies' mean size. The film is taken to be this form of the crystal, though it may grow in another, or be amorphous.", "method": "Plane-wave PAW DFT. rev-vdW-DF2 made the structures and vibrations, from starts that learned potentials proposed, and r²SCAN+rVV10, optB88-vdW and RPBE are single points on those structures. optB88-vdW is close kin to rev-vdW-DF2, so their agreement shows little, and RPBE has no dispersion, so it binds large fragments too weakly. A star marks what is adsorbed. Each fragment is alone in its cell on a clean face, where a film that grows is crowded and rough. Energies are electronic, with no zero-point energy unless they say so. The slab is Ti24Si48, with its lowest 30 atoms held, in a cell of 1.36 nm² by 25 Å, with a dipole correction. Its k-mesh is 2×2 shifted for structures and 3×3 for energies, which are extrapolated from a Gaussian smearing of 0.2 eV. Each energy had a search for lower electronic states. rev-vdW-DF2's also tested for a magnet, and the other methods have spin only where it found one. Free molecules and solids were relaxed in rev-vdW-DF2 too, in cells and meshes of their own, and each method has one cutoff for them and the slab. Atoms count as bonded within 1.22 times the sum of their covalent radii plus 0.1 Å, and hollows of different stacking aren't told apart. Wavenumbers are with the slab held still, so by the reduced mass the stretch of a bond to one of its atoms is too low, by up to about half where that atom is much the lighter.", "search": "The learned potential PET-MAD relaxed 40 starts, which were made by docking it at random sites. It then tried 16 changes to the lowest. Another learned potential relaxed 96 more starts. DFT relaxed 5 of the proposed structures.", "known_errors": ["Against 9 binding energies of H, O and small molecules on Ru, Rh and Ir, derived from measurements, the mean absolute error was 0.33 eV (29% of the mean size) in rev-vdW-DF2, 0.49 (43%) in r²SCAN+rVV10, 0.33 (29%) in optB88-vdW and 0.29 (25%) in RPBE. In rev-vdW-DF2, all of them were too strong. RPBE's error is mostly that of NH₃ and two alkanes, which it binds too weakly or not at all. In rev-vdW-DF2, 7 differences between them of over 0.2 eV (0.61 on average) were 25% off, and 100% had the right sign. So rev-vdW-DF2 missed our pass mark (0.2 eV and 25%, with differences under 50% off and 85% right in sign). Trends between faces are barely tested. No measured case had a halogen, a precursor or a large ligand, or was on Mo or a compound.", "A random 75 early fragments were searched again, about three times as hard and from another seed. In rev-vdW-DF2 that found a state over 0.1 eV lower (3% of a mean formation energy) in 6 of them, by at most 0.8 eV. The larger ones among them had had about 50 to 65 starts on PET-MAD, where later ones have 112."], "formation_energy_eV": {"reaction": "2 CH4(g) → C2H5* + 1.5 H2(g)", "rev-vdW-DF2": 0.87, "r²SCAN+rVV10": 0.94, "optB88-vdW": 0.87, "RPBE": 1.53, "range": "0.66 eV, 63% of their mean size (0.07 eV without RPBE)", "signs": "agree"}, "in_rev-vdW-DF2": {"bonded": "C to 1 Si", "bonds_to_the_slab_Å": {"C1–Si(s)": [1.92]}, "own_bonds_Å": {"C1–H2": 1.13, "C1–H3": 1.1, "C1–C4": 1.53, "C4–H5": 1.1, "C4–H6": 1.1, "C4–H7": 1.1}, "bader_charge_e": -0.64, "bader_charges_e": {"C1": -0.67, "H2": -0.04, "H3": 0.03, "C4": 0.03, "H5": 0.0, "H6": 0.01, "H7": 0.0}, "work_function_eV": {"clean": 4.68, "with_it": 4.39}, "largest_move_of_a_slab_atom_Å": 0.24, "poses_and_their_eV_above_it_on_the_structures_mesh": [["C to 1 Si", 0.0], ["C to 1 Si", 0.02], ["C to 1 Si", 0.08]], "structure_Å": "C1 0.00 0.00 1.52; H2 0.79 0.75 1.23; H3 0.58 -0.74 2.10; C4 -1.06 0.70 2.37; H5 -1.61 1.45 1.79; H6 -0.59 1.21 3.23; H7 -1.79 -0.02 2.76; Si(s) -0.69 -1.02 0.04"}, "run_times": ["a search for a fragment's poses with the learned potential PET-MAD (79 atoms): 116 s on 16 vCPUs (AMD EPYC).", "relaxations with a learned potential, and not DFT (79 atoms): 14 s on one shared H100.", "rev-vdW-DF2 relaxation of a slab, 6 runs (72 to 79 atoms): 25 to 280 s each on 16 vCPUs (AMD EPYC).", "rev-vdW-DF2 single point on a slab, with a search for lower electronic states, 3 runs (72 to 79 atoms): 14 to 632 s each on 16 vCPUs (AMD EPYC, Intel Xeon).", "r²SCAN+rVV10 single point on a slab, with a search for lower electronic states, 2 runs (72 to 79 atoms): 85 to 123 s each on 16 vCPUs (AMD EPYC).", "optB88-vdW single point on a slab, with a search for lower electronic states, 2 runs (72 to 79 atoms): 27 to 77 s each on 16 vCPUs (AMD EPYC, Intel Xeon).", "RPBE single point on a slab, with a search for lower electronic states, 2 runs (72 to 79 atoms): 19 to 44 s each on 16 vCPUs (AMD EPYC).", "rev-vdW-DF2 force constants of an adsorbate by finite differences in the DFT code, 2 runs (79 atoms): 470 to 471 s each on 16 vCPUs (AMD EPYC)."]}